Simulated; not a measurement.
{"formula": "NaN3", "space_group": "R-3m", "property": "effective masses", "method": {"name": "r²SCAN without spin–orbit coupling or phonons, as the bare bands' conductivity masses, averaged over each edge's carriers at 300 K", "program": "The DFT code and BoltzTraP2 26.3.1", "known_error": "We have no test on bands as narrow as its holes', whose masses depend strongly on the functional, and whose real carriers often hop as small polarons, while in our tests the electrons' masses of 12 semiconductors were 8% off HSE06's."}, "notes": ["A carrier's mass is the harmonic mean over directions.", "The distance to the next band is the least at one k-point, among the states within 0.1 eV of the edge.", "Coordinates of k are in the reciprocal axes of the conventional cell.", "The remaining notes are on the crystal's structure and ground state.", "r²SCAN makes azides too stable beside N₂. So an azide can seem stable though the real one would release energy by giving off N₂.", "The gap in r²SCAN is typically 20 to 30% too narrow, by our tests."], "values": {"electron_mass_mₑ": 1.6, "electron_masses_by_direction_mₑ": {"in the ab plane": 1.8, "along c": 1.2}, "electron_density_of_states_mass_mₑ": 3.3, "effective_density_of_conduction_states_at_300_K_per_cm3": 1.5e+20, "conduction_bottom_at": "zone-boundary point k = (0.5, 0, 0.5)", "distance_to_the_next_conduction_band_eV": 1.44, "hole_mass_mₑ": 3.5, "hole_masses_by_direction_mₑ": {"in the ab plane": 3.4, "along c": 3.6}, "hole_density_of_states_mass_mₑ": 5.8, "effective_density_of_valence_states_at_300_K_per_cm3": 3.5e+20, "valence_top_at": "zone-boundary point k = (0, 0, 1.5)", "distance_to_the_next_valence_band_eV": 0.0}, "structure": {"cell": {"a": 3.61, "c": 15.253}, "sites": [["Na", "3a", 0, 0, 0], ["N", "3b", 0, 0, 0.5], ["N", "6c", 0, 0, 0.4231]], "relaxed_in": "r²SCAN", "starting_structure": "a calculated one from the Materials Project"}, "ground_state": {"method": "r²SCAN", "program": "dft", "energy_above_hull_meV_per_atom": 0, "magnetic_order": "none"}, "notes_on_the_results": {"notes": ["Two bands meet at the valence top.", "The remaining notes are on the crystal's structure and ground state.", "The crystal's relaxation began in space group R3m with 4 atoms in the primitive cell, and ended within 0.03 Å of the higher symmetry of space group R-3m."]}, "run_times": {"this_property": ["r²SCAN single point with band energies, 5 runs (4 atoms, 196 k-points): from 5 s (bands at 133 k-points) to 6 s (bands at 320 k-points) on 4 vCPUs (AMD EPYC), summing to 28 s.", "BoltzTraP2, band interpolation and Boltzmann transport (4 atoms, 3 bands, 398 irreducible k-points): 12 s on 4 vCPUs (Intel Xeon).", "Together these used 2.7 vCPU-minutes."]}}